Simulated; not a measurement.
{"formula": "RbK2IrO2", "space_group": "Pnnm", "property": "refractive index and optical absorption", "method": {"name": "r²SCAN by independent particles, moved to HSE06's gap, without excitons, local fields, phonons or spin–orbit coupling", "program": "dft", "known_error": "We have no test on magnets, and in our tests on 54 other crystals with direct gaps over 1.2 eV, it missed the refractive index measured below the gap by 3% on average."}, "notes": ["In a magnet one shift for all transitions is crude, and those within an ion's own shell, which colour many such crystals, are missing. If p, d or f levels of Ir form a band edge, spin–orbit coupling mixes them, which can brighten a weak or forbidden transition, though not one that parity forbids.", "Spin–orbit coupling, which is left out, may change the gap and this spectrum.", "The onsets share the error of HSE06's gap. In our one test on a magnet of a 4d or 5d metal HSE06's gap was about 2 eV wider than the measured one, and in 44 magnetic insulators of 3d metals it missed by 0.7 eV on average.", "The remaining notes are on the crystal's structure and ground state.", "With spin–orbit coupling a gap in r²SCAN is usually too narrow, so it needn't be nearer the real one than the gap without.", "The magnetic orders were compared without spin–orbit coupling, which is strong on Ir, and can change which is lowest.", "r²SCAN can choose the wrong magnetic order, or give one to a crystal that really has none."], "caution": "The crystal's structure or ground state is in some doubt; see the notes after the results.", "structure": {"cell": {"a": 5.837, "b": 10.552, "c": 4.566}, "sites": [["Rb", "2a", 0, 0, 0], ["K", "4g", 0.4133, 0.2297, 0], ["Ir", "2c", 0, 0.5, 0], ["O", "4g", 0.2326, 0.6243, 0]], "relaxed_in": "r²SCAN", "starting_structure": "a calculated one from the Alexandria database"}, "values": {"refractive_index_at_long_wavelengths": 1.95, "electronic_permittivity": 3.79, "refractive_index_at_589_nm": 2.05, "refractive_index_at_589_nm_by_polarisation": {"along a": 2.02, "along b": 2.04, "along c": 2.09}, "birefringence_at_long_wavelengths": 0.032, "birefringence_at_589_nm": 0.071, "abbe_number": 10, "onset_of_direct_absorption_at_1_per_μm_eV": 2.77, "onset_above_band_gap_eV": 0.02, "onset_of_direct_absorption_at_10_per_μm_eV": 3.52, "direct_absorption_at_589_nm_per_μm": 0, "efficiency_of_an_ideal_solar_cell_0.5_μm_thick_by_direct_absorption_percent": 5.5}, "ground_state": {"method": "r²SCAN", "program": "dft", "energy_above_hull_meV_per_atom": 49, "magnetic_order": "antiferromagnetic"}, "notes_on_the_results": {"notes": ["Every transition is moved up by 0.98 eV, which makes the least direct gap 2.75 eV, as in HSE06. That is also its band gap.", "The transition across r²SCAN's least direct gap is forbidden or nearly so: its Kane energy 2|p|²/m is under 0.01 eV. The first transition at that point whose mean Kane energy is 1 eV or more lies 2.45 eV higher.", "The polarisations' onsets lie close together: their spread, from where one reaches 1 per μm to where all do, is 0.03 eV.", "Up to 10 eV, the mean ε₂, smoothed by 0.1 eV, has a peak of 12 at 5.5 eV.", "Sunlight (AM1.5G) offers 3.5 mA/cm² above the band gap of 2.75 eV, of which a film 500 nm thick on a mirror, with no reflection at its front, absorbs 2.4. With only the radiative loss of a perfect absorber with that gap, a film's efficiency would be 5.5%.", "The remaining notes are on the crystal's structure and ground state.", "Without a U, the gap in r²SCAN of a compound with moments on an open d shell can be several times too narrow."]}, "run_times": {"this_property": ["HSE06 single point with band energies (24 atoms, 18 k-points, bands at 9 k-points, spin-polarised): 76 s on 32 vCPUs (Intel Xeon).", "r²SCAN single point with independent-particle optics (24 atoms, 72 k-points, 236 bands, k·p interpolation between the k-points, spin-polarised): 70 s on 16 vCPUs (AMD EPYC).", "r²SCAN single point with independent-particle optics (24 atoms, 72 k-points, 1 k-point for the optics, 61 empty bands, spin-polarised): 64 s on 16 vCPUs (Intel Xeon).", "Together these used 76 vCPU-minutes."]}}